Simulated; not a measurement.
{"formula": "Ba3LaYS6", "space_group": "R-3c", "property": "electric field gradients and quadrupole couplings", "method": {"name": "r²SCAN+rVV10", "program": "dft", "known_error": "In our tests on 74 crystals, 83 quadrupole couplings of various elements lay typically 10% from the measured ones, and within 25% four times in five, though small ones can be far off."}, "notes": ["The gradients are for atoms at rest. Vzz is the tensor's principal value of largest size. A coupling is the size of eQVzz/h, for the isotope's tabulated quadrupole moment Q (Stone, IAEA, INDC(NDS)-0833, 2021).", "The remaining notes are on the crystal's structure and ground state.", "The gap in r²SCAN+rVV10 is typically 20 to 30% too narrow, by our tests."], "structure": {"cell": {"a": 12.216, "c": 14.467}, "sites": [["Ba", "18e", 0.3756, 0, 0.25], ["La", "6a", 0, 0, 0.25], ["Y", "6b", 0, 0, 0], ["S", "36f", 0.0242, 0.1864, 0.3855]], "relaxed_in": "r²SCAN+rVV10", "starting_structure": "a guess, made by putting other elements into another crystal's structure, and relaxing or resizing it with learned potentials"}, "values": {"sites": {"Ba": {"Vzz_1e21_V_per_m2": 4.45, "asymmetry": 0.55, "isotope": "137Ba", "quadrupole_coupling_size_MHz": 25.4, "highest_NQR_line_MHz": 13.3}, "La": {"Vzz_1e21_V_per_m2": -16.7, "asymmetry": 0.0, "Vzz_axis": "along c", "isotope": "139La", "quadrupole_coupling_size_MHz": 83.2, "highest_NQR_line_MHz": 17.8}, "Y": {"Vzz_1e21_V_per_m2": -2.59, "asymmetry": 0.0}, "S": {"Vzz_1e21_V_per_m2": -1.35, "asymmetry": 0.71, "isotope": "33S", "quadrupole_coupling_size_MHz": 2.26, "highest_NQR_line_MHz": 1.22}}}, "ground_state": {"method": "r²SCAN+rVV10", "program": "dft", "energy_above_hull_meV_per_atom": 0, "magnetic_order": "none"}, "run_times": {"this_property": ["r²SCAN+rVV10 single point with electric field gradients (22 atoms, 80 k-points): 11 s on 16 vCPUs (AMD EPYC)."]}}